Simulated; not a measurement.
{"formula": "NbAsPCl13", "space_group": "Cmc2_1", "property": "refractive index and optical absorption", "method": {"name": "r²SCAN+rVV10 by independent particles, moved to HSE06's gap, without excitons, local fields, phonons or spin–orbit coupling", "program": "dft", "known_error": "In our tests on three crystals of molecules or rare-gas atoms the refractive index was 6 to 9% too high, partly because their relaxed cells are denser than the measured ones."}, "notes": ["The onsets rest on HSE06's gap, which is too narrow in such crystals, and leave out excitons, which lower a real edge and so take back much of that error, or reverse it. In our two tests, that gap lay 0.3 and 0.4 eV above the measured edge of absorption.", "Coordinates of k are in the reciprocal axes of the conventional cell.", "The remaining notes are on the crystal's structure and ground state.", "In a crystal of molecules, the gap in r²SCAN+rVV10 was typically 35 to 45% narrower than by G₀W₀ in our tests."], "structure": {"cell": {"a": 9.906, "b": 15.733, "c": 11.374}, "sites": [["Nb", "4a", 0, 0.2117, 0], ["As", "4a", 0, 0.4559, 0.1475], ["P", "4a", 0, 0.1336, 0.4655], ["Cl", "4a", 0, 0.0915, 0.1251], ["Cl", "4a", 0, 0.1323, 0.6366], ["Cl", "4a", 0, 0.251, 0.4118], ["Cl", "4a", 0, 0.3334, 0.88], ["Cl", "4a", 0, 0.4443, 0.3411], ["Cl", "8b", 0.1606, 0.0761, 0.4067], ["Cl", "8b", 0.1679, 0.454, 0.6328], ["Cl", "8b", 0.1693, 0.1492, 0.8842], ["Cl", "8b", 0.1695, 0.2749, 0.1213]], "relaxed_in": "r²SCAN+rVV10", "starting_structure": "a measured one from the Crystallography Open Database"}, "values": {"refractive_index_at_long_wavelengths": 1.93, "electronic_permittivity": 3.72, "refractive_index_at_589_nm": 2.01, "refractive_index_at_589_nm_by_polarisation": {"along a": 2.01, "along b": 2.02, "along c": 2.01}, "birefringence_at_long_wavelengths": 0.009, "birefringence_at_589_nm": 0.016, "abbe_number": 13, "onset_of_direct_absorption_at_1_per_μm_eV": 3.37, "onset_above_band_gap_eV": 0.03, "onset_of_direct_absorption_at_10_per_μm_eV": 3.46, "direct_absorption_at_589_nm_per_μm": 0, "efficiency_of_an_ideal_solar_cell_0.5_μm_thick_by_direct_absorption_percent": 1.8}, "ground_state": {"method": "r²SCAN+rVV10", "program": "dft", "energy_above_hull_meV_per_atom": 6, "magnetic_order": "none"}, "notes_on_the_results": {"notes": ["Every transition is moved up by 0.72 eV, which makes the least direct gap 3.35 eV, as in HSE06. That is also its band gap.", "The transition across r²SCAN+rVV10's least direct gap, at the zone-boundary point k = (0, 1, 0), is weak: its Kane energy 2|p|²/m is 0.04 eV, as a mean over polarisations (0.00 along a, 0.00 along b and 0.11 along c). The first transition at that point whose mean Kane energy is 1 eV or more lies 0.81 eV higher.", "The polarisations' onsets lie close together: their spread, from where one reaches 1 per μm to where all do, is 0.04 eV.", "Up to 10 eV, the mean ε₂, smoothed by 0.1 eV, has 7 peaks, of which the lowest in energy and the most prominent are 1.1 at 3.5 eV, 5.8 at 4.2 eV, 3.6 at 7.0 eV and 3.5 at 8.2 eV.", "The remaining notes are on the crystal's structure and ground state.", "Its volume ends 8% smaller than in the measured structure from which it began. The calculation leaves out thermal and zero-point expansion."]}, "run_times": {"this_property": ["HSE06 single point with band energies (32 atoms, 8 k-points, bands at 4 k-points): 61 s on 32 vCPUs (Intel Xeon).", "r²SCAN+rVV10 single point with independent-particle optics (32 atoms, 3×3×3 k-mesh, 291 bands, k·p interpolation between the k-points): 91 s on 16 vCPUs (Intel Xeon).", "r²SCAN+rVV10 single point with independent-particle optics (32 atoms, 3×3×3 k-mesh, 1 k-point for the optics, 77 empty bands): 62 s on 16 vCPUs (Intel Xeon).", "Together these used 73 vCPU-minutes."]}}